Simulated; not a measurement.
{"formula": "Cu2ZnSiTe2Se2", "space_group": "Fmm2", "property": "orbital make-up of the electronic states", "method": {"name": "r²SCAN, with Löwdin's projections of the states", "program": "our DFT code", "known_error": "In our tests on 61 crystals, our DFT code and VASP agreed within 0.05 eV on a centre and 1 point on a share nine times in ten, but another choice of orbitals often changes a share by 10 to 60% of itself, and typically moves a centre by 0.1 eV, or by 0.3 for an early metal's d and 0.7 for a metal's p."}, "notes": ["Our DFT code projects the states on free atoms' orbitals, made orthogonal by Löwdin's method, and our own script averages over energy, so counts and shares are approximate.", "A shell's centre is the mean energy of the middle 80% of its filled states, over all its element's atoms, and its marks are the means around their 10% and 90% points. Its count includes its share of the bonds, so a formally empty shell has one too.", "In our tests against measurement (in arXiv:1505.05245 and arXiv:2007.11150), r²SCAN put the d states of Zn and Cd 1.6 to 3.2 eV too high.", "Energies are from the valence-band top, and states are counted down to −12 eV, or −17 for Zn 3d, Si 3p, Te 5s, Te 5p and Se 4p. A shell may have gaps between its marks, so its centre is a mean and needn't be a level. Weight in a distant band can pull a mark far out, and the centre too.", "The shares of the highest filled and the lowest empty state are means over any states that are degenerate with them. Those within 0.3 eV can differ, since a flatter band nearby can outweigh that state.", "These states are calculated without spin–orbit coupling, which would split Se 4p and Te 5p, and could mix or swap the make-up of the band edges.", "The remaining notes are on the crystal's structure and ground state.", "The ground state's two gaps alone don't show whether spin–orbit coupling has inverted the bands.", "r²SCAN puts Cu's and Ag's filled d levels too high, so such a compound's gap is typically 0.6 to 1.1 eV too narrow, and can close."], "caution": "Some of these results are doubtful; see the notes after them.", "structure": {"cell": {"a": 8.094, "b": 8.215, "c": 11.456}, "sites": [["Cu", "8b", 0.25, 0.25, 0], ["Zn", "4a", 0, 0, 0.2297], ["Si", "4a", 0, 0, 0.7298], ["Te", "8c", 0, 0.2421, 0.8653], ["Se", "8d", 0.2351, 0, 0.6103]], "relaxed_in": "r²SCAN", "starting_structure": "a calculated one from the Open Quantum Materials Database"}, "values": {"filled_shells": {"Cu 3d": {"electrons_per_atom": 9.8, "centre_eV": -2.29, "lower_mark_eV": -3.7, "upper_mark_eV": -1.2}, "Zn 3d": {"electrons_per_atom": 10.0, "centre_eV": -7.72, "lower_mark_eV": -7.9, "upper_mark_eV": -7.5}, "Si 3p": {"electrons_per_atom": 2.4, "centre_eV": null, "lower_mark_eV": null, "upper_mark_eV": -2.4}, "Te 5s": {"electrons_per_atom": 1.8, "centre_eV": -11.98, "lower_mark_eV": -12.7, "upper_mark_eV": -7.0}, "Te 5p": {"electrons_per_atom": 4.6, "centre_eV": -3.49, "lower_mark_eV": -6.2, "upper_mark_eV": -0.9}, "Se 4p": {"electrons_per_atom": 4.8, "centre_eV": -4.13, "lower_mark_eV": -6.6, "upper_mark_eV": -1.3}}, "shares_within_0.3_eV_of_the_valence_band_top_percent": {"Te 5p": 56, "Cu 3d": 31, "Se 4p": 8, "Si 3p": 1, "the rest": 4}, "shares_within_0.3_eV_of_the_conduction_band_bottom_percent": {"Te 5p": 19, "Se 4p": 13, "Cu 3d": 6, "Si 3p": 5, "Te 5s": 1, "the rest": 56}, "shares_of_the_highest_filled_state_percent": {"Te 5p": 54, "Cu 3d": 30, "Se 4p": 12, "Si 3p": 1, "the rest": 2}, "shares_of_the_lowest_empty_state_percent": {"Te 5p": 19, "Se 4p": 10, "Cu 3d": 7, "Si 3p": 5, "the rest": 59}}, "ground_state": {"method": "r²SCAN", "program": "our DFT code", "energy_above_hull_meV_per_atom": 48, "magnetic_order": "none"}, "notes_on_the_results": {"notes": ["Part of Si 3p lies far down, among the s bands, which pull its lower mark down to −13.4 eV, and can pull its centre too, which comes out at −6.13 eV, so neither is given as a value.", "The rest of the states lies in shells that aren't named, such as most elements' outer s, or in no orbital, as between the atoms. At the conduction-band bottom it is so large that the named shells are a poor description. Most metals' empty p shells aren't projected on, so their neighbours' counts and shares take in part of that weight."]}, "run_times": {"this_property": ["Our DFT code, r²SCAN single point with density of states (8 atoms, 6×6×6 k-mesh, 11×11×11 k-mesh for the density of states): 29 s on 16 vCPUs (AMD EPYC)."]}}